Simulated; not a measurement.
{"material": "amorphous SiO₂/largely crystalline HfO₂ with an oxide layer of 75% Ho and 25% Ce", "family": "dipole layers between amorphous silica and largely crystalline hafnia", "design": {"dopant": "Ho", "codopant": "Ce", "share": 25}, "added_cations_1e14_per_cm2": {"Ce": 1.81, "Ho": 5.44}, "method": "Learned potentials made this structure. NEP89 quenched the two films, and PET-MAD relaxed them, and then, with every mass set to 25 u, melted the middle of the stack at 5000 K, held it at 3200 K for 4.5 ps, cooled it to 1400 K in 9 ps and then to 100 K, and relaxed it. r²SCAN in our DFT code at 500 eV (PAW, Γ point, dipole correction) then relaxed it for up to 12 steps, towards 0.12 eV/Å. Atoms tagged 0 stayed where the potentials put them, and those tagged 2 moved as one body. The undoped stacks' and crystalline oxides' values were calculated beforehand in our DFT code, with the same PAW files. A threshold shift is the vacuum step of a blank, which is the same stack with a layer of HfO₂, less this stack's. The learned potential is poor for open 4f shells, so it melted Y in place of Ho, and only the DFT relaxation tells the two apart. There Ho is trivalent, with its 4f electrons held in the core, so their levels are left out of the gap.", "check_against_measurements": "This method missed its check: for six elements, differences between mean shifts were 0.32 V off, where 0.25 was allowed and predicting no change gives 0.44. That supports a large change's direction, and not its size. The other quantities are unchecked. No measured shift was compared for Ce. No measured shift was compared for Ho.", "limits": "There is no silicon channel, gate metal or fixed charge, and the layer was put at the interface by hand. The potentials have no explicit long-range electrostatics. PET-MAD's energies favour large dipoles more than r²SCAN's do, so it probably exaggerates differences between layers. The slab's free faces can set its gap. The melt's height is fixed by an assumed volume for each oxide, which the added thickness mostly repeats.", "note": "This is one small glass. Its step scatters from glass to glass by 0.6 to 1.2 V, depending on the layer, so only the mean of many is a prediction. A state's shares are as our DFT code divides it among the atoms, and another division would give other shares.", "caution": "Some of these results are doubtful; see the notes after them.", "zero_of_the_shifts": "The blank only adds HfO₂ to HfO₂, which should shift nothing, yet its vacuum step lies 0.26 ± 0.05 V from that of the stack with no layer, for an unknown cause. So the zero of these shifts is unsure by about that much, and those from the blank were mostly more negative than the measured ones.", "threshold_shift_of_all_cells_V": {"mean": -0.411, "standard_error": 0.067, "cells": 126, "mean_from_the_stack_with_no_layer": -0.133}, "r2SCAN": {"vacuum_step_hafnia_less_silica_eV": -1.661, "slab_gap_eV": 1.563, "highest_filled_state_shares": {"O": 0.93, "Si": 0.0, "Hf": 0.03, "Ho": 0.01, "Ce": 0.03}, "lowest_empty_state_shares": {"O": 0.03, "Si": 0.0, "Hf": 0.0, "Ho": 0.0, "Ce": 0.97}, "threshold_shift_V": -0.263, "largest_force_left_eV_per_angstrom": 0.106, "dopants": {"Ce": {"effective_coordination_number": 5.57, "oxygen_bond_angstrom": 2.268, "share_of_its_oxygens_on_Si": 0.15, "share_of_its_oxygens_on_Hf": 0.77}, "Ho": {"effective_coordination_number": 5.24, "oxygen_bond_angstrom": 2.23, "share_of_its_oxygens_on_Si": 0.38, "share_of_its_oxygens_on_Hf": 0.69}}, "Si_O_Si_bridges": 43, "oxygens_on_one_Si": 10, "O_O_bonds": 0}, "structure_from_the_learned_potentials": {"cell_angstrom": [10.5, 10.5, 29.0], "elements": "O O O O O Si O Si O O O O Si O Si O Si O Si O O O O Si O Si Si Si O Si O O O Si O Si Si O Si Si O O Si O O Si O Si O O O O O O O Si Si O O O O Si O O O O O O Si O O Si O O O O Hf O Hf Hf Hf Hf O O O O O O O Hf O O O O O O Hf O Hf Hf O O O O O O Hf O O O O Hf O Hf O O O Hf O Hf O O O O Hf O O O O O Hf Hf Hf O O Hf Hf O O Hf O Hf Hf Hf Ho Ho Ho O O O O O O Ho Ce O O O Ho Ho O O O Ce O", "tags": "111010001010100110011111111010010001111111010010001100111010000001000010112111222221212221211121221211112122112121212222221122122212111112112112111111111111111111111", "positions_angstrom": [[7.68, 1.2, 11.422], [2.422, 7.766, 9.895], [5.134, 6.703, 10.418], [7.817, 4.798, 7.987], [0.498, 4.507, 11.967], [1.522, 1.25, 6.236], [5.402, 3.393, 7.73], [4.64, 0.647, 6.368], [4.591, 8.146, 13.336], [2.52, 8.545, 5.416], [4.101, 4.408, 9.817], [1.077, 5.396, 6.717], [4.802, 10.485, 9.389], [9.558, 6.74, 7.948], [8.636, 4.002, 6.831], [9.534, 1.029, 9.5], [1.956, 7.24, 11.342], [3.071, 0.876, 6.122], [10.462, 2.067, 8.59], [2.14, 8.191, 12.648], [0.389, 6.95, 11.187], [7.548, 6.977, 9.498], [4.963, 1.056, 10.545], [9.962, 5.674, 11.55], [10.048, 2.146, 11.867], [9.665, 10.406, 13.695], [3.094, 7.925, 13.967], [1.106, 8.886, 6.134], [8.876, 6.053, 12.62], [4.436, 5.568, 5.735], [0.708, 10.421, 5.674], [0.778, 2.916, 9.756], [4.964, 9.688, 5.734], [10.241, 6.297, 6.529], [1.336, 2.779, 5.631], [6.027, 8.814, 13.066], [4.337, 5.465, 11.05], [5.897, 10.451, 12.947], [7.031, 1.145, 12.908], [9.254, 0.963, 11.118], [2.898, 5.937, 11.599], [9.32, 5.111, 10.147], [2.011, 4.146, 6.263], [8.215, 0.734, 13.971], [1.316, 8.785, 7.76], [4.153, 4.334, 8.215], [6.181, 2.445, 13.296], [5.995, 3.208, 6.206], [0.04, 7.7, 5.751], [4.352, 5.691, 7.356], [2.438, 3.078, 16.975], [9.669, 10.161, 12.062], [7.597, 3.036, 6.1], [9.241, 5.176, 5.862], [3.197, 10.11, 9.386], [0.814, 3.045, 11.384], [6.341, 7.768, 10.235], [9.753, 3.099, 7.572], [6.751, 8.198, 11.758], [5.626, 4.54, 5.341], [3.855, 8.33, 7.655], [4.02, 8.399, 6.026], [4.667, 7.1, 5.289], [5.421, 1.825, 5.602], [1.115, 1.322, 7.782], [5.772, 9.148, 9.556], [2.792, 3.655, 7.616], [5.012, 0.698, 7.952], [2.661, 8.774, 8.678], [3.067, 4.83, 5.221], [5.083, 4.646, 12.235], [8.626, 5.834, 8.917], [0.318, 8.13, 17.69], [0.204, 2.63, 18.816], [2.26, 1.978, 23.777], [5.39, 3.31, 18.959], [3.964, 9.547, 19.695], [5.766, 5.601, 20.136], [7.51, 8.376, 23.35], [2.258, 5.79, 22.255], [0.509, 8.377, 23.353], [0.51, 3.126, 23.352], [7.51, 6.903, 21.962], [9.248, 0.116, 20.146], [0.509, 9.628, 21.768], [0.483, 0.132, 18.114], [0.51, 1.654, 21.963], [5.761, 7.231, 23.776], [0.51, 4.378, 21.77], [5.643, 4.374, 14.179], [9.258, 9.67, 23.724], [0.678, 3.89, 15.111], [2.245, 5.662, 20.183], [3.946, 5.718, 17.806], [9.259, 1.978, 23.776], [7.765, 2.535, 19.049], [4.01, 8.376, 23.354], [7.509, 1.653, 21.962], [5.948, 1.477, 18.417], [5.759, 5.79, 22.254], [9.486, 6.118, 15.993], [8.97, 1.629, 16.533], [2.546, 3.211, 19.597], [5.668, 8.379, 19.304], [2.259, 7.229, 23.779], [0.512, 5.311, 17.915], [5.758, 0.54, 22.252], [9.259, 7.229, 23.778], [5.797, 0.36, 20.142], [2.413, 8.411, 19.418], [4.007, 4.376, 21.771], [0.56, 9.176, 19.548], [7.509, 9.627, 21.767], [3.964, 4.682, 19.552], [4.008, 9.626, 21.769], [5.862, 1.124, 16.397], [2.257, 9.671, 23.727], [2.259, 0.541, 22.253], [0.51, 6.904, 21.964], [9.26, 0.541, 22.251], [5.759, 1.98, 23.777], [5.759, 4.422, 23.729], [7.533, 0.021, 18.192], [9.268, 5.262, 19.993], [7.509, 3.125, 23.353], [4.01, 1.654, 21.964], [2.249, 0.661, 16.44], [4.009, 6.902, 21.966], [7.507, 4.377, 21.77], [2.256, 4.42, 23.73], [7.342, 4.417, 19.591], [9.26, 5.79, 22.254], [7.524, 9.187, 19.7], [9.194, 8.054, 19.66], [7.005, 8.579, 14.305], [4.121, 0.066, 15.939], [2.079, 1.651, 18.334], [9.259, 4.419, 23.726], [2.24, 0.374, 20.117], [9.261, 1.312, 18.441], [5.76, 9.671, 23.726], [0.735, 4.399, 19.659], [9.392, 6.69, 17.918], [4.01, 3.125, 23.354], [2.271, 5.19, 16.297], [0.842, 9.506, 16.04], [9.177, 3.847, 15.97], [0.455, 0.65, 14.306], [9.515, 9.155, 14.751], [2.776, 6.572, 14.737], [4.039, 0.522, 18.189], [3.854, 3.824, 14.785], [5.291, 8.978, 16.421], [8.128, 6.66, 14.466], [2.01, 2.346, 14.738], [2.149, 2.546, 12.154], [3.743, 1.08, 14.221], [5.907, 6.113, 15.246], [4.246, 2.022, 12.207], [7.455, 9.981, 16.0], [2.811, 9.09, 15.083], [7.641, 5.337, 17.87], [7.782, 7.993, 17.269], [5.752, 6.99, 17.237], [7.634, 4.327, 14.655]]}, "structure_after_r2SCAN": {"cell_angstrom": [10.5, 10.5, 29.0], "elements": "O O O O O Si O Si O O O O Si O Si O Si O Si O O O O Si O Si Si Si O Si O O O Si O Si Si O Si Si O O Si O O Si O Si O O O O O O O Si Si O O O O Si O O O O O O Si O O Si O O O O Hf O Hf Hf Hf Hf O O O O O O O Hf O O O O O O Hf O Hf Hf O O O O O O Hf O O O O Hf O Hf O O O Hf O Hf O O O O Hf O O O O O Hf Hf Hf O O Hf Hf O O Hf O Hf Hf Hf Ho Ho Ho O O O O O O Ho Ce O O O Ho Ho O O O Ce O", "tags": "111010001010100110011111111010010001111111010010001100111010000001000010112111222221212221211121221211112122112121212222221122122212111112112112111111111111111111111", "positions_angstrom": [[7.716, 1.072, 11.388], [2.417, 7.689, 9.824], [5.179, 6.724, 10.445], [7.817, 4.798, 7.987], [0.498, 4.469, 11.959], [1.522, 1.25, 6.236], [5.402, 3.393, 7.73], [4.64, 0.647, 6.368], [4.78, 8.004, 13.173], [2.52, 8.545, 5.416], [4.132, 4.399, 9.824], [1.077, 5.396, 6.717], [4.818, 10.465, 9.381], [9.558, 6.74, 7.948], [8.636, 4.002, 6.831], [9.547, 1.004, 9.463], [2.0, 7.224, 11.3], [3.071, 0.876, 6.122], [10.462, 2.067, 8.59], [2.294, 8.263, 12.509], [0.428, 6.933, 11.265], [7.559, 6.965, 9.472], [5.031, 0.987, 10.579], [9.988, 5.636, 11.496], [10.082, 2.092, 11.825], [9.81, 10.378, 13.602], [3.27, 7.943, 13.79], [1.106, 8.886, 6.134], [8.785, 5.976, 12.447], [4.436, 5.568, 5.735], [0.708, 10.421, 5.674], [0.784, 2.928, 9.727], [4.964, 9.688, 5.734], [10.241, 6.297, 6.529], [1.336, 2.779, 5.631], [6.202, 8.734, 13.016], [4.381, 5.478, 11.04], [6.036, 10.368, 13.148], [7.114, 1.09, 12.893], [9.296, 0.896, 11.073], [2.935, 5.921, 11.59], [9.409, 5.09, 10.071], [2.011, 4.146, 6.263], [8.368, 0.715, 13.899], [1.316, 8.785, 7.76], [4.153, 4.334, 8.215], [6.291, 2.43, 13.194], [5.995, 3.208, 6.206], [0.04, 7.7, 5.751], [4.352, 5.691, 7.356], [2.507, 3.056, 16.752], [9.765, 10.094, 11.978], [7.597, 3.036, 6.1], [9.241, 5.176, 5.862], [3.211, 10.087, 9.416], [0.829, 3.024, 11.347], [6.374, 7.79, 10.182], [9.753, 3.099, 7.572], [6.889, 8.308, 11.632], [5.626, 4.54, 5.341], [3.855, 8.33, 7.655], [4.02, 8.399, 6.026], [4.667, 7.1, 5.289], [5.421, 1.825, 5.602], [1.115, 1.322, 7.782], [5.779, 9.123, 9.464], [2.792, 3.655, 7.616], [5.012, 0.698, 7.952], [2.661, 8.774, 8.678], [3.067, 4.83, 5.221], [5.136, 4.606, 12.185], [8.626, 5.834, 8.917], [0.633, 8.063, 17.457], [0.494, 2.515, 18.744], [2.547, 1.91, 23.493], [5.703, 3.32, 18.647], [4.259, 9.558, 19.411], [6.049, 5.579, 19.84], [7.796, 8.307, 23.066], [2.545, 5.721, 21.971], [0.796, 8.308, 23.069], [0.797, 3.057, 23.068], [7.797, 6.834, 21.678], [9.518, 0.046, 19.861], [0.796, 9.559, 21.484], [0.748, 0.062, 17.828], [0.797, 1.586, 21.678], [6.047, 7.162, 23.492], [0.797, 4.309, 21.486], [5.804, 4.325, 14.129], [9.544, 9.601, 23.439], [0.854, 3.971, 14.905], [2.52, 5.615, 19.893], [4.18, 5.679, 17.556], [9.545, 1.91, 23.492], [8.061, 2.52, 18.755], [4.297, 8.307, 23.069], [7.795, 1.584, 21.678], [6.244, 1.475, 18.141], [6.046, 5.721, 21.97], [9.727, 6.215, 15.793], [9.422, 1.741, 16.295], [2.867, 3.163, 19.322], [5.917, 8.357, 19.067], [2.546, 7.16, 23.494], [0.687, 5.18, 17.635], [6.045, 0.472, 21.968], [9.546, 7.16, 23.494], [6.088, 0.341, 19.847], [2.745, 8.392, 19.082], [4.294, 4.307, 21.487], [0.875, 9.132, 19.287], [7.796, 9.558, 21.482], [4.249, 4.636, 19.293], [4.294, 9.557, 21.485], [6.155, 1.139, 16.124], [2.544, 9.602, 23.442], [2.545, 0.472, 21.969], [0.796, 6.835, 21.679], [9.546, 0.472, 21.967], [6.046, 1.911, 23.493], [6.045, 4.353, 23.444], [7.827, 0.038, 17.893], [9.551, 5.234, 19.742], [7.796, 3.056, 23.069], [4.296, 1.585, 21.679], [2.504, 0.638, 16.204], [4.296, 6.833, 21.682], [7.794, 4.308, 21.485], [2.543, 4.352, 23.445], [7.622, 4.38, 19.316], [9.546, 5.721, 21.969], [7.85, 9.134, 19.36], [9.538, 8.01, 19.46], [7.217, 8.402, 14.198], [4.378, 0.14, 15.645], [2.337, 1.594, 18.092], [9.546, 4.35, 23.442], [2.504, 0.311, 19.848], [9.555, 1.278, 18.172], [6.046, 9.602, 23.441], [1.022, 4.331, 19.4], [9.681, 6.67, 17.738], [4.296, 3.056, 23.07], [2.472, 5.172, 16.074], [1.106, 9.466, 15.821], [9.44, 3.913, 15.919], [0.665, 0.563, 14.12], [9.671, 9.17, 14.702], [2.848, 6.647, 14.594], [4.32, 0.561, 17.916], [4.013, 3.92, 14.752], [5.528, 9.012, 16.22], [8.265, 6.514, 14.356], [2.082, 2.332, 14.577], [2.207, 2.561, 12.054], [3.896, 1.248, 13.996], [6.07, 6.09, 15.134], [4.343, 2.262, 12.019], [7.636, 9.887, 15.788], [3.097, 9.161, 14.851], [7.957, 5.29, 17.603], [7.988, 8.025, 17.293], [5.937, 7.002, 17.098], [7.804, 4.286, 14.652]]}, "notes_on_the_results": {"known_limit": "Where our DFT code holds a lanthanide's 4f shell in the core, it uses pslibrary's PAW files with an added f projector. That projector was set by agreement with VASP, so a repeat in VASP isn't wholly independent. "}, "run_times": ["melt and quench of 2 cells with the learned potential PET-MAD, 64 runs (165 atoms): 2,097 to 5,542 s each on 4 vCPUs (AMD EPYC, Intel Xeon).", "r²SCAN relaxation in our DFT code, 128 runs (165 atoms): 341 to 6,477 s each on 16 vCPUs (AMD EPYC, Intel Xeon).", "HSE06 single point in our DFT code, 4 runs (165 atoms): 601 to 777 s each on 16 vCPUs (AMD EPYC)."]}